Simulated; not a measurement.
{"material": "amorphous C₉₅Si₅ at 3.284 g/cm³", "nominal_atomic_percent": {"C": 95.0, "Si": 5.0}, "how_its_cells_were_made": "Learned potentials (NEPs) cooled 6 melts of about 100 atoms (starting temperature 5400 to 6400 K) at 54 to 750 K/ps, at the stated density. Of several coolings of each, the amorphous one of lowest energy was annealed by the learned potential PET-MAD. The amorphous ones were 5 from NEP89. VASP, in r²SCAN+rVV10 without spin, then relaxed each glass's atoms at 0 K. Springs hindered gas molecules from forming while it was hot. The density is an input. So fast a quench leaves far more dangling bonds than a real film has, and the composition may really crystallise or unmix.", "remarks": ["Some of these results are doubtful; see the notes after them."], "cell": "Number 5 of 5. One cell's values scatter about the glass's.", "atoms_in_the_cell": {"C": 95, "Si": 5}, "structure": {"method": "A learned potential's quench, last relaxed in r²SCAN+rVV10 by our DFT code.", "cubic_cell_side_angstrom": 8.653, "positions_angstrom": {"C": [[4.55, 6.27, 3.36], [2.9, 6.46, 5.74], [3.05, 1.24, 0.24], [4.14, 8.3, 4.73], [5.53, 6.73, 1.17], [4.83, 3.11, 4.83], [4.75, 1.01, 4.59], [7.12, 3.49, 5.37], [5.17, 8.24, 1.43], [3.77, 8.47, 7.14], [6.2, 8.1, 6.36], [0.28, 4.34, 3.95], [1.55, 2.73, 1.2], [5.5, 1.63, 8.28], [1.61, 1.86, 3.75], [7.01, 0.74, 6.28], [6.26, 2.49, 0.66], [4.92, 1.83, 5.86], [3.1, 6.2, 1.02], [7.59, 7.28, 8.26], [2.47, 1.7, 6.07], [2.66, 3.84, 1.08], [3.32, 1.23, 1.79], [4.03, 1.98, 8.09], [1.29, 8.2, 8.05], [6.6, 3.29, 6.82], [5.02, 4.63, 1.43], [4.4, 5.82, 0.61], [0.81, 0.71, 0.27], [0.45, 6.96, 8.47], [5.67, 0.15, 0.02], [1.75, 6.41, 4.64], [0.79, 8.52, 6.65], [2.82, 7.63, 1.13], [8.64, 2.97, 1.4], [6.19, 3.19, 4.26], [1.93, 1.63, 2.25], [3.79, 8.4, 1.99], [8.38, 0.66, 2.6], [3.14, 7.97, 5.88], [8.36, 4.43, 1.45], [7.94, 3.25, 7.56], [5.8, 1.96, 2.11], [7.7, 4.75, 4.84], [7.45, 0.95, 4.86], [2.65, 2.44, 4.64], [0.77, 5.46, 1.7], [5.59, 4.2, 7.66], [7.25, 6.0, 2.94], [7.2, 8.62, 0.27], [8.53, 0.08, 4.16], [5.57, 7.8, 4.95], [5.6, 5.81, 2.33], [1.53, 7.76, 1.99], [4.37, 5.72, 5.64], [8.42, 5.03, 2.75], [6.08, 1.85, 6.8], [1.66, 4.94, 4.22], [1.58, 2.49, 7.04], [3.66, 7.71, 3.38], [2.19, 5.19, 1.41], [7.68, 7.05, 1.91], [0.6, 5.56, 7.69], [6.06, 0.39, 4.03], [3.78, 1.42, 6.74], [7.11, 6.97, 6.79], [2.62, 3.98, 4.98], [6.96, 6.43, 0.67], [4.01, 4.33, 5.18], [4.05, 2.17, 3.96], [5.42, 6.32, 4.63], [6.07, 0.37, 2.42], [8.1, 2.29, 2.75], [2.06, 7.64, 3.52], [4.29, 2.26, 2.41], [1.71, 1.88, 8.59], [0.3, 2.74, 3.91], [6.89, 5.78, 4.36], [8.11, 1.01, 8.47], [0.13, 2.34, 6.62], [1.0, 0.51, 1.8], [5.15, 7.98, 7.46], [3.93, 3.69, 2.03], [7.35, 8.54, 1.86], [8.17, 2.4, 5.16], [8.32, 0.92, 6.99], [1.38, 0.34, 4.3], [7.75, 2.41, 0.25], [8.25, 4.66, 7.95], [6.65, 2.66, 3.08], [7.32, 4.91, 0.49], [6.05, 4.02, 0.47], [0.47, 6.85, 1.4], [1.91, 0.3, 5.72], [2.8, 8.4, 8.39]], "Si": [[5.39, 6.01, 7.25], [2.14, 4.87, 6.85], [8.63, 7.16, 5.54], [3.22, 4.95, 3.18], [3.72, 3.83, 8.05]]}}, "density": {"method": "It's an input.", "g_per_cm3": 3.28}, "pressure": {"method": "The static pressure at that density, in r²SCAN+rVV10 by our DFT code.", "known_error": "It was within 1.5 GPa of VASP's in 19 films. It depends on the quench, and isn't a prediction of a deposited film's stress.", "gpa": 1.7}, "thermal_conductivity": {"method": "Calculated by the harmonic theory of Allen and Feldman, in r²SCAN+rVV10 without spin, by our plane-wave PAW DFT code. That relaxed the cell's atoms again at its volume, to 0.003 eV/Å, and found its force constants by perturbation theory, at 500 eV and the k-point (¼, ¼, ¼). They were interpolated to 4×4×4 wavevectors, with the long-ranged forces of the Born charges. A mode's diffusivity sums its couplings to the others by the heat flux, and we gave that sum's delta function a Gaussian's standard deviation of 3 meV, which is four spacings of the lower half of the modes. The modes have Bose–Einstein statistics, and the structure is frozen at every temperature. Anharmonicity, the long free paths of sound waves, any electrons' heat and a film's interfaces are left out.", "known_error": "It failed its check, and can read far too low. For 17 films of silicon nitride, silicon and carbon at room temperature, it gave a median 0.7 of the measured value, and 0.4 to 1.0 for eight in ten. It told them apart no better than one constant does. Hydrogenated silicon came out at a third of the measured value, and a bulk diamond-like carbon at under a tenth. Three carbon films read 0.8 to 1.5 at room temperature, and 0.4 to 0.9 at 100 K.", "cautions": ["Some of these results are doubtful; see the notes after them."], "at_300_k_w_per_m_k": 2.1, "along_x_y_and_z_at_300_k_w_per_m_k": [2.4, 2.02, 1.88], "by_temperature_w_per_m_k": {"100 K": 0.4, "150 K": 0.81, "200 K": 1.27, "250 K": 1.71, "300 K": 2.1, "400 K": 2.71, "500 K": 3.12, "600 K": 3.4}, "notes_on_the_results": {"cautions": ["In this cell, halving or doubling the Gaussian changes the value at 300 K by 12%.", "In this cell, halving or doubling the Gaussian changes the value at 100 K by 40%."]}}, "dielectric_response": {"method": "Perturbation theory in r²SCAN+rVV10 by our DFT code, on a shifted 2×2×2 mesh, with the ions' part from the harmonic modes at Γ. One soft mode can dominate that part in a cell.", "known_error": "These weren't checked against measurements, and defect levels in a quenched cell's gap can inflate them. In 16 cells the electronic constant was a median 7% above that of a method in VASP, and the static one 11%.", "electronic_dielectric_constant": 7.9, "static_dielectric_constant": 9.92, "mean_born_charges_e": {"C": -0.14, "Si": 2.64}}, "notes_on_the_results": {"remarks": ["1 of the 6 melts ended with crystallites or stacked layers, and is left out."]}, "run_times": ["r²SCAN+rVV10 relaxation, perturbation theory with a field and Allen–Feldman sums in our DFT code (100 atoms): 379 s on 16 vCPUs (AMD EPYC)."]}